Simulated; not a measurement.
{"formula": "CH5N5O", "space_group": "Fdd2", "property": "effective masses", "method": {"name": "r²SCAN+rVV10 without spin–orbit coupling or phonons, as the bare bands' conductivity masses, averaged over each edge's carriers at 300 K", "program": "The DFT code and BoltzTraP2 26.3.1"}, "notes": ["A carrier's mass is the harmonic mean over directions.", "The distance to the next band is the least at one k-point, among the states within 0.1 eV of the edge.", "Values are capped at 50 mₑ. A heavier mass is only rough, and the interpolation's noise can make it far too light.", "The remaining notes are on the crystal's structure and ground state.", "In a crystal of molecules, the gap in r²SCAN+rVV10 was typically 35 to 45% narrower than by G₀W₀ in our tests."], "values": {"electron_mass_mₑ": 7.1, "electron_masses_by_direction_mₑ": {"along c": 2.5, "along a": "over 50", "along b": "over 50"}, "electron_density_of_states_mass_mₑ": 9.2, "effective_density_of_conduction_states_at_300_K_per_cm3": 7e+20, "conduction_bottom_at": "Γ", "distance_to_the_next_conduction_band_eV": 0.0, "hole_mass_mₑ": 6.1, "hole_masses_by_direction_mₑ": {"along c": 3.7, "along a": 4.5, "along b": "over 50"}, "hole_density_of_states_mass_mₑ": 8.9, "effective_density_of_valence_states_at_300_K_per_cm3": 6.6e+20, "valence_top_at": "Γ", "distance_to_the_next_valence_band_eV": 0.0}, "structure": {"cell": {"a": 16.213, "b": 27.163, "c": 3.765}, "sites": [["C", "16b", 0.0151, 0.1425, 0], ["H", "16b", 0.0692, 0.2741, 0.5726], ["H", "16b", 0.0847, 0.2235, 0.8171], ["H", "16b", 0.0947, 0.0206, 0.5686], ["H", "16b", 0.1034, 0.4832, 0.714], ["H", "16b", 0.0962, 0.3801, 0.7783], ["O", "16b", 0.0199, 0.188, 0.0617], ["N", "16b", 0.0305, 0.4341, 0.5035], ["N", "16b", 0.037, 0.0679, 0.8221], ["N", "16b", 0.0455, 0.3882, 0.6179], ["N", "16b", 0.0674, 0.1138, 0.81], ["N", "16b", 0.1144, 0.2503, 0.6643]], "relaxed_in": "r²SCAN+rVV10", "starting_structure": "a calculated one from the Materials Cloud three-dimensional crystals database, as copied in the data set Massive Atomic Diversity"}, "ground_state": {"method": "r²SCAN+rVV10", "program": "dft", "energy_above_hull_meV_per_atom": 155, "magnetic_order": "none"}, "notes_on_the_results": {"notes": ["Electrons, whose edge lies at Γ: 2.52 mₑ along c, 79 along a and 95 along b, with a harmonic mean of 7.13. Their density-of-states mass, with all bands and valleys, is 9.24 mₑ. At the edge's own wavevector, the next band lies 0.02 eV higher. Among the states within 0.1 eV of the edge, that vertical distance falls to zero.", "Holes, whose edge lies at Γ: 3.69 mₑ along c, 4.51 along a and 500 along b, with a harmonic mean of 6.06. Their density-of-states mass, with all bands and valleys, is 8.86 mₑ. Two bands meet at the edge, to within 5 meV."], "on_the_method": {"known_error": "We have no test on crystals of molecules or on bands as narrow as its electrons' and holes', whose masses depend strongly on the functional, and whose real carriers often hop as small polarons."}}, "run_times": {"this_property": ["r²SCAN+rVV10 single point with band energies, 6 runs (48 atoms, 36 k-points): from 8 s (bands at 1 k-point) to 60 s (bands at 320 k-points) on 16 vCPUs, summing to 3.5 min.", "BoltzTraP2, band interpolation and Boltzmann transport (48 atoms, 8 bands, 367 irreducible k-points): 6 s on 4 vCPUs (AMD EPYC).", "Together these used 57 vCPU-minutes."]}}